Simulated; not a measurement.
{"formula": "Ba4RhIn", "space_group": "C2/c", "property": "magnetic moments under pressure", "method": {"name": "r²SCAN, from cells of slightly less and more volume with the shape and atoms relaxed, at 0 K", "program": "dft", "known_error": "In our tests of r²SCAN on three strongly magnetic metals, the net moment's fall with pressure was within 12% of the measured one in two of them, but three times too small in YFe₂, and in 29 crystals whose d ln m/d ln V was 1 or more, another meta-GGA found no magnetic order in half, and typically differed by a factor of two in the rest."}, "caution": "Some of these results are doubtful; see the notes after them.", "values": {"log_moment_slope_with_log_volume": null, "hydrostatic_bulk_modulus_GPa": null}, "structure": {"cell": {"a": 9.969, "b": 14.764, "c": 6.892, "beta": 108.68}, "sites": [["Ba", "8f", 0.1092, 0.1592, 0.0476], ["Ba", "8f", 0.2066, 0.423, 0.3763], ["Rh", "4e", 0, 0, 0.25], ["In", "4e", 0, 0.6319, 0.25]], "relaxed_in": "r²SCAN", "starting_structure": "a calculated one from the Alexandria database"}, "ground_state": {"method": "r²SCAN", "program": "dft", "energy_above_hull_meV_per_atom": 25, "magnetic_order": "ferromagnetic", "kind_of_order_is_decided_in_this_method": false}, "notes_on_the_results": {"notes": ["Under pressure the cell's shape doesn't follow smoothly, so the numbers that follow may be far off, and don't count as results. With 2% less and more volume (steps of 0.02 in ln V), and the shape and atoms relaxed, in the same magnetic order, the pressure changes by +0.34 and −0.28 GPa, which is a bulk modulus of 15.5 GPa. Each 1% of volume changes a by 0.07%, b by 0.22% and c by 0.61%, and the angles too. The integral of the spin density's size, which is 0.14 μB per atom, changes by −0.73% when squeezed and by +0.27% when stretched, so d ln m/d ln V is 0.25. The net moment changes by +0.010 and −0.011 μB per formula unit.", "In this method a strain lowers the structure's energy, so it is mechanically unstable, and these results are for it with its symmetry kept.", "The remaining notes are on the crystal's structure and ground state.", "The magnetic order is undecided, since no order with opposed spins was tried. DFT often gives a metal weak moments that the real one lacks, so this one's may not be real."]}, "run_times": {"this_property": ["r²SCAN relaxation in a fixed cell, 9 runs (12 atoms, 200 k-points, spin-polarised): from 44 s (1 step) to 4.5 min (4 steps) on 16 vCPUs, summing to 23 min."]}}